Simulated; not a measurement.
{"formula": "Sc5HfZr2", "space_group": "Pbam", "property": "relaxed structure and formation energy", "method": {"name": "r²SCAN", "program": "dft", "known_error": "On alloys and other crystals with few anions or none in our tests, it missed measured formation enthalpies by 0.05 eV per atom and volumes by 1.5% on average. Its competing phases and elements may have used any of our builds. Put on one zero, their energies agreed within 0.13 meV per atom in nine of ten, but about one magnetic run in fifty ended in another state."}, "notes": ["A learned potential took the relaxation's first steps, and DFT finished it. No distortion of lower symmetry was looked for, except any that an order of spins or orbitals brings, so the crystal may be unstable against one.", "The values with spin–orbit coupling rest on a further run, with no atom moved. All the others leave it out.", "The hull is built from a list of measured and predicted phases of these elements, in the same method. Most of those were relaxed by a learned potential and then loosely by DFT, which in a few left the potential's cell as it was.", "In our tests the cohesive energies of 22 transition metals missed by 0.4 eV per atom on average, and a compound carries its elements' errors in proportion.", "The states at the Fermi level are averaged over about 0.1 eV.", "A label such as Sc1 counts that element's sites, in the structure's order.", "The formation energy is relative to hcp Sc (ferromagnetic in r²SCAN, unlike the real metal; the moments lower that metal by about 40 meV per Sc atom), hcp Hf and ω-Zr (lower in r²SCAN than its usual form).", "Our list of phases has no other structure of this formula, so none was compared."], "values": {"formation_energy_eV_per_atom": 0.074, "energy_above_hull_meV_per_atom": 85, "cohesive_energy_eV_per_atom": 4.66, "band_gap_eV": 0.0, "states_at_fermi_level_per_eV_per_atom": 1.34, "unenhanced_sommerfeld_coefficient_mJ_per_K2_per_mol_of_atoms": 3.17, "density_g_per_cm3": 5.1, "volume_Å3_per_atom": 23.86, "magnetic_order": "none", "formation_energy_with_spin_orbit_eV_per_atom": 0.071, "band_gap_with_spin_orbit_eV": 0.0, "states_at_fermi_level_with_spin_orbit_per_eV_per_atom": 1.33, "dimensions_of_bonding": 3, "is_polar": false, "nearest_neighbours_Å": {"Sc–Zr": 3.13, "Hf–Zr": 3.15, "Sc–Hf": 3.19, "Sc–Sc": 3.2}, "neighbours": {"Sc1": "6 Sc (4 at 3.22 and 2 at 3.29 Å), 4 Zr at 3.23 Å and 2 Hf at 3.24 Å [cuboctahedron]", "Sc2": "1 Hf at 3.19 Å, 7 Sc (2 at 3.20, 2 at 3.24 and 3 at 3.29 Å) and 4 Zr (2 at 3.21 and 2 at 3.32 Å) [cuboctahedron]", "Sc3": "4 Zr at 3.13 to 3.36 Å, 2 Hf at 3.20 Å and 6 Sc (2 at 3.20, 2 at 3.22 and 2 at 3.29 Å) [cuboctahedron]", "Hf": "4 Zr at 3.15 Å and 8 Sc (2 at 3.19, 4 at 3.20 and 2 at 3.24 Å) [cuboctahedron]", "Zr": "10 Sc at 3.13 to 3.36 Å and 2 Hf at 3.15 Å [cuboctahedron]"}, "lowest_mixture_of_other_formulas": [{"formula": "Sc", "share_of_atoms": 0.625}, {"formula": "HfZr2", "space_group": "P6/mmm", "share_of_atoms": 0.375, "formation_energy_eV_per_atom": -0.03, "structure_is_from": "OQMD"}], "energy_above_that_mixture_meV_per_atom": 85}, "structure": {"cell": {"a": 6.476, "b": 12.963, "c": 4.548}, "sites": [["Sc", "2a", 0, 0, 0], ["Sc", "4g", 0.003, 0.2538, 0], ["Sc", "4h", 0.2476, 0.3779, 0.5], ["Hf", "2c", 0, 0.5, 0], ["Zr", "4h", 0.238, 0.619, 0.5]], "relaxed_in": "r²SCAN", "before_relaxation": {"source": "a calculated one from the Alexandria database", "space_group": "Pbam", "cell": {"a": 6.447, "b": 12.891, "c": 4.523}, "sites": [["Sc", "2a", 0, 0, 0], ["Sc", "4g", 0.0028, 0.2532, 0], ["Sc", "4h", 0.2482, 0.3771, 0.5], ["Hf", "2c", 0, 0.5, 0], ["Zr", "4h", 0.2389, 0.6197, 0.5]]}}, "notes_on_the_results": {"notes": ["No lower state came from starting with parallel or opposed spins."]}, "run_times": {"relaxation_and_ground_state": ["The learned potential PET-MAD, first guess at the structure, which DFT may not use (16 atoms): 18 s on 4 vCPUs (AMD EPYC).", "r²SCAN single point, 3 runs (16 atoms): from 31 s (80 k-points, light settings) to 78 s (24 k-points, spin-polarised) on 4 vCPUs (Intel Xeon), summing to 2.4 min.", "r²SCAN single point, 18 runs: from 13 s (16 atoms, 80 k-points, spin-polarised, light settings) to 2.2 min (32 atoms, 48 k-points, spin-polarised, light settings) on 16 vCPUs, summing to 13 min.", "r²SCAN relaxation (16 atoms, 96 k-points, 5 steps): 25 s on 16 vCPUs (Intel Xeon).", "r²SCAN single point with band energies (16 atoms, 150 k-points, bands at 130 k-points): 37 s on 16 vCPUs (Intel Xeon).", "r²SCAN single point with density of states (16 atoms, 64 k-points, 512-point k-mesh for the density of states): 12 s on 16 vCPUs (AMD EPYC).", "r²SCAN+SOC single point with density of states (16 atoms, 64 k-points, 512-point k-mesh for the density of states): 84 s on 16 vCPUs (Intel Xeon).", "Together these used 4.3 vCPU-hours."]}}